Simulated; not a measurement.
{"formula": "SbSeI", "space_group": "Pnma", "property": "relaxed structure and ground state", "method": {"name": "revPBE", "program": "dft", "in_general": "The crystal is relaxed with density functional theory in a plane-wave PAW code, using revPBE, a GGA functional, with spin. DFT starts from a learned potential's guess (PET-MAD or PET-OMat) where that lies near the starting structure, and from the starting structure too where the guess goes far. A few collinear magnetic orders are tried wherever a moment survives, and the relaxation keeps the starting symmetry unless such an order lowers it. All this is at 0 K, for perfectly ordered crystals, without zero-point energy, spin–orbit coupling, a Hubbard U or long-range dispersion forces.", "caveats": ["Spin–orbit coupling, which is left out, may narrow this gap. In our tests on 207 iodides, pooled over methods from PBE and r²SCAN to hybrids and G₀W₀, it took 0.2 eV off the gap in the median, and up to 0.5."]}, "caution": "Some of these results are doubtful; see the notes after them.", "structure": {"cell": {"a": 12.15, "b": 4.283, "c": 12.666}, "sites": [["Sb", "4c", 0.0522, 0.25, 0.1211], ["Se", "4c", 0.3685, 0.25, 0.4854], ["I", "4c", 0.0451, 0.25, 0.725]], "relaxed_in": "revPBE", "starting_structure": "a measured one from the Crystallography Open Database", "before_relaxation": {"space_group": "Pnma", "cell": {"a": 8.698, "b": 4.127, "c": 10.412}, "sites": [["Sb", "4c", 0.1183, 0.25, 0.1285], ["Se", "4c", 0.3346, 0.25, 0.4518], ["I", "4c", 0.0156, 0.25, 0.6735]]}}, "values": {"volume_Å3_per_atom": 54.93, "density_g_per_cm3": 3.3, "formation_energy_eV_per_atom": -0.315, "band_gap_eV": 1.7, "least_direct_gap_eV": 1.75, "magnetic_order": "none"}, "measured": ["Measured at an unlisted temperature: a = 8.698 Å, b = 4.127 Å and c = 10.412 Å (Ibanez et al., Journal of Solid State Chemistry, 1983; COD 1008204). The relaxed volume is 76.3% larger. In the measured cell, the relaxed fractional coordinates put every atom within 0.60 Å of its measured place."], "notes_on_the_results": {"notes": ["Relaxed SbSeI: space group Pnma, 12 atoms in the primitive cell, 54.93 Å³ per atom, 3.30 g/cm³", "Neighbours: Sb has 3 Se (1 at 2.61 and 2 at 2.91 Å) and 2 I at 3.13 Å [SbSe₃I₂ square pyramid]. Se has 3 Sb (1 at 2.61 and 2 at 2.91 Å). I has 2 Sb at 3.13 Å (86° apart). The shortest Sb–Sb distance is 3.95 Å.", "The strongest bonds, judged by their lengths, form chains, and the shortest contact between those is Se–I at 4.96 Å.", "DFT ends in this structure from a learned potential's guess, which lay near the starting structure.", "Formation energy: −0.315 eV per atom, from rhombohedral Sb (space group R-3m), trigonal Se (space group P3_121) and solid I₂ (space group Cmce).", "Magnetism: no moments survive from a start with parallel spins.", "Band gap (revPBE): 1.70 eV, indirect, from a point near k = (0, 0.14, 0.13) to the zone-boundary point k = (0.5, 0, 0.5). The least direct gap is 1.75 eV, at the zone-boundary point k = (0.5, 0, 0.5). Spin–orbit coupling, which is left out, may narrow this gap. In our tests on 207 iodides, pooled over methods from PBE and r²SCAN to hybrids and G₀W₀, it took 0.2 eV off the gap in the median, and up to 0.5. Here k is in the reciprocal axes of the conventional cell."], "on_the_method": {"caveats": ["Its layers, chains or molecules are all but unbound in this functional, so its volume probably depends on where the relaxation stopped."]}}, "run_times": {"this_calculation": ["revPBE single point (12 atoms, 36 k-points, spin-polarised): 10 s on 4 vCPUs (AMD EPYC).", "revPBE relaxation, 2 runs (12 atoms): 33 s (20 k-points, 10 steps) and 69 s (36 k-points, 20 steps) on 4 vCPUs (AMD EPYC).", "revPBE relaxation (12 atoms, 81 k-points, 2 steps): 6 s on 16 vCPUs (AMD EPYC).", "revPBE single point with band energies (12 atoms, 20 k-points, bands at 56 k-points): 9 s on 16 vCPUs (AMD EPYC).", "revPBE single point with band energies, 2 runs (12 atoms, 20 k-points): 11 s (bands at 17 k-points) and 15 s (bands at 36 k-points) on 4 vCPUs (AMD EPYC).", "Together these used 13 vCPU-minutes."]}}